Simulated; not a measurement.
{"formula": "WB", "space_group": "I4_1/amd", "property": "relaxed structure and ground state", "method": {"name": "r²SCAN+rVV10", "program": "dft", "spin_orbit_shift_from": {"band gap": "r²SCAN+rVV10+SOC", "formation energy": "r²SCAN+rVV10+SOC"}, "in_general": "The crystal is relaxed with density functional theory in a plane-wave PAW code, using r²SCAN+rVV10, with spin. That is r²SCAN, a meta-GGA functional, with the nonlocal rVV10 term for dispersion forces. DFT starts from a learned potential's guess (PET-MAD or PET-OMat) where that lies near the starting structure, and from the starting structure too where the guess goes far. A few collinear magnetic orders are tried wherever a moment survives, and the relaxation keeps the starting symmetry unless such an order lowers it. All this is at 0 K, for perfectly ordered crystals, without zero-point energy, spin–orbit coupling or a Hubbard U."}, "structure": {"origin_choice": 2, "cell": {"a": 3.124, "c": 16.86}, "sites": [["W", "8e", 0, 0.25, 0.072], ["B", "8e", 0, 0.25, 0.2187]], "relaxed_in": "r²SCAN+rVV10", "starting_structure": "a measured one from the Crystallography Open Database", "before_relaxation": {"space_group": "I4_1/amd", "origin_choice": 2, "cell": {"a": 3.115, "c": 16.93}, "sites": [["W", "8e", 0, 0.25, 0.072], ["B", "8e", 0, 0.25, 0.227]]}}, "values": {"volume_Å3_per_atom": 10.29, "density_g_per_cm3": 15.71, "formation_energy_eV_per_atom": -0.391, "cohesive_energy_eV_per_atom": 7.74, "band_gap_eV": 0.0, "formation_energy_with_spin_orbit_eV_per_atom": -0.368, "band_gap_with_spin_orbit_eV": 0.0, "magnetic_order": "none"}, "measured": ["Measured at an unlisted temperature: a = 3.115 Å and c = 16.930 Å (Wyckoff, Crystal Structures, volume 1, 1963; COD 9008954). The relaxed volume is 0.2% larger. In the measured cell, the relaxed fractional coordinates put every atom within 0.15 Å of its measured place. One B atom's 2 nearest B in the measured crystal lie at a mean of 1.74 Å, and in the relaxed one the same atoms lie at a mean of 1.89 Å. Either the calculation or the measurement may be at fault, since published coordinates are often much less sure than the cell."], "notes_on_the_results": {"notes": ["Relaxed WB: space group I4_1/amd, 8 atoms in the primitive cell, 10.29 Å³ per atom, 15.71 g/cm³", "Neighbours: W has 7 B (4 at 2.31, 2 at 2.34 and 1 at 2.47 Å) and 10 W (4 at 2.84, 2 at 2.89 and 4 at 3.12 Å). B has 2 B at 1.89 Å (112° apart) and 7 W (4 at 2.31, 2 at 2.34 and 1 at 2.47 Å).", "Formation energy: −0.391 eV per atom, from bcc W (space group Im-3m) and α-rhombohedral B (space group R-3m).", "Magnetism: no moments. No lower state came from starting with parallel spins.", "Band gap (r²SCAN+rVV10): none, so it is a metal. The density of states at the Fermi level, averaged over about 0.1 eV, is 0.28 per eV per atom.", "In r²SCAN+rVV10 it is a metal with spin–orbit coupling and without it. The coupling raises the density of states at the Fermi level by 0.01 per eV per atom, to 0.29.", "In r²SCAN+rVV10 the coupling raises the formation energy by 0.023 eV per atom, to −0.368."]}, "run_times": {"this_calculation": ["r²SCAN+rVV10 single point, 5 runs (8 atoms): from 6 s (512 k-points, light settings) to 9 s (1,024 k-points) on 4 vCPUs (Intel Xeon), summing to 40 s.", "r²SCAN+rVV10 relaxation (8 atoms, 576 k-points, 5 steps): 11 s on 16 vCPUs (AMD EPYC).", "r²SCAN+rVV10 single point with band energies (8 atoms, 675 k-points, bands at 255 k-points): 4 s on 16 vCPUs (AMD EPYC).", "r²SCAN+rVV10 single point with density of states (8 atoms, 243 k-points, 1,944-point k-mesh for the density of states): 7 s on 4 vCPUs (AMD EPYC).", "r²SCAN+rVV10+SOC single point with density of states (8 atoms, 243 k-points, 1,944-point k-mesh for the density of states): 12 s on 16 vCPUs (AMD EPYC).", "Together these used 10 vCPU-minutes."]}}